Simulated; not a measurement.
{"formula": "Y2ScCBi", "space_group": "P4/mmm", "property": "orbital make-up of the electronic states", "method": {"name": "r²SCAN, with Löwdin's projections of the states", "program": "our DFT code", "known_error": "In our tests on 61 crystals, our DFT code and VASP agreed within 0.05 eV on a centre and 1 point on a share nine times in ten, but another choice of orbitals often changes a share by 10 to 60% of itself, and typically moves a centre by 0.1 eV, or by 0.3 for an early metal's d and 0.7 for a metal's p."}, "notes": ["Our DFT code projects the states on free atoms' orbitals, made orthogonal by Löwdin's method, and our own script averages over energy, so counts and shares are approximate.", "A shell's centre is the mean energy of the middle 80% of its filled states, over all its element's atoms, and its marks are the means around their 10% and 90% points. Its count includes its share of the bonds, so a formally empty shell has one too.", "Energies are from the Fermi level, and states are counted down to −17 eV. A shell may have gaps between its marks, so its centre is a mean and needn't be a level. Weight in a distant band can pull a mark far out, and the centre too.", "Densities of states are of both spins, and are converged to about 5%, except beside narrow peaks and in dips. Those at the Fermi level are averaged over about 0.1 eV, so beside a steep edge they take in its tail.", "The rest of the states lies in shells that aren't named, such as most elements' outer s, or in no orbital, as between the atoms. Most metals' empty p shells aren't projected on, so their neighbours' counts and shares take in part of that weight.", "The d shells of Y and Sc are wide enough to take in part of the neighbours' states, so their weight in the filled states and at the Fermi level can be too high.", "These states are calculated without spin–orbit coupling, which would split Bi 6p."], "caution": "The crystal's structure or ground state is in some doubt; see the notes after the results.", "structure": {"cell": {"a": 4.928, "c": 4.577}, "sites": [["Y", "2e", 0, 0.5, 0.5], ["Sc", "1a", 0, 0, 0], ["C", "1b", 0, 0, 0.5], ["Bi", "1c", 0.5, 0.5, 0]], "relaxed_in": "r²SCAN", "starting_structure": "a calculated one from the Alexandria database"}, "values": {"filled_shells": {"Y 4d": {"electrons_per_atom": 2.1, "centre_eV": null, "lower_mark_eV": null, "upper_mark_eV": -0.3}, "Sc 3d": {"electrons_per_atom": 1.8, "centre_eV": -2.1, "lower_mark_eV": null, "upper_mark_eV": -0.1}, "C 2p": {"electrons_per_atom": 3.4, "centre_eV": -2.77, "lower_mark_eV": -4.3, "upper_mark_eV": -1.9}, "Bi 6s": {"electrons_per_atom": 1.6, "centre_eV": -11.9, "lower_mark_eV": -12.1, "upper_mark_eV": -11.2}, "Bi 6p": {"electrons_per_atom": 3.8, "centre_eV": -3.6, "lower_mark_eV": -4.7, "upper_mark_eV": -2.7}}, "states_at_the_fermi_level_per_eV_per_atom": 0.61, "mean_states_per_eV_per_atom_in_ranges_from_the_fermi_level": {"−1.5 to 0 eV": 0.28, "−0.3 to 0 eV": 0.66, "0 to 0.3 eV": 0.68, "0 to 1.5 eV": 1.0}, "shares_at_the_fermi_level_percent": {"Y 4d": 47, "Sc 3d": 38, "C 2p": 3, "Bi 6p": 3, "Bi 6s": 1, "the rest": 8}, "states_at_the_fermi_level_per_eV_per_atom_of_its_element": {"Y 4d": 0.72, "Sc 3d": 1.14, "C 2p": 0.095, "Bi 6s": 0.035, "Bi 6p": 0.081}}, "ground_state": {"method": "r²SCAN", "program": "our DFT code", "energy_above_hull_meV_per_atom": 71, "magnetic_order": "antiferromagnetic", "kind_of_order_is_decided_in_this_method": false}, "notes_on_the_results": {"notes": ["Part of Y 4d lies far down, among the s bands, which pull its lower mark down to −8.1 eV, and can pull its centre too, which comes out at −2.75 eV, so neither is given as a value.", "Part of Sc 3d lies far down, among the s bands, which pull its lower mark down to −6.2 eV, so that isn't given as a value.", "Within 1.5 eV of the Fermi level the density of states, per eV and atom and averaged over about 0.1 eV, is highest (1.43) at +0.95 eV. Within 1.5 eV of the Fermi level it is lowest (0.078) at −1.30 eV.", "The remaining notes are on the crystal's structure and ground state.", "The magnetic order is undecided, since the lowest states are too close to rank with confidence. Only some starts reach its moments, and DFT often gives such a metal moments that the real one lacks, so this one's may not be real."]}, "run_times": {"this_property": ["Our DFT code, r²SCAN single point with density of states (10 atoms, 7×7×7 k-mesh, 13×13×13 k-mesh for the density of states, spin-polarised): 32 s on 16 vCPUs (AMD EPYC)."]}}